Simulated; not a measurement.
{"formula": "HgCN2", "space_group": "P2_1/c", "property": "electronic permittivity and Born charges", "method": {"name": "HSE06 perturbation theory, with the ions held, on the structure from r²SCAN+rVV10", "program": "dft", "known_error": "In our tests of HSE06 on 19 crystals without moments, the electronic permittivity was typically 2% from the measured one, and at worst 35% too low."}, "notes": ["The indices and the reflectance, at normal incidence, hold well below the gap and above the vibrations, and the polarisability is by Clausius and Mossotti's relation. A single permittivity is a mean over directions, and the single index and the reflectance follow from the mean electronic permittivity. The principal indices are listed lowest first, and the birefringence is their spread.", "Tensors have x along a and y in the plane of a and b, and a Born tensor is that of the atom at its site's listed position, with a row for each direction of the field. An element's sites are numbered in the structure's order.", "The structure's stability wasn't tested in HSE06.", "The values leave out spin–orbit coupling.", "The remaining notes are on the crystal's structure and ground state.", "The gap in r²SCAN+rVV10 is typically 20 to 30% too narrow, by our tests."], "caution": "The crystal's structure or ground state is in some doubt; see the notes after the results.", "structure": {"cell": {"a": 5.488, "b": 6.997, "c": 6.724, "beta": 111.48}, "sites": [["Hg", "4e", 0.0075, 0.1138, 0.2557], ["C", "4e", 0.434, 0.6386, 0.7753], ["N", "4e", 0.1835, 0.6385, 0.7086], ["N", "4e", 0.3344, 0.1365, 0.6702]], "relaxed_in": "r²SCAN+rVV10", "starting_structure": "a calculated one from the Materials Project"}, "values": {"electronic_permittivity": 4.24, "refractive_index": 2.06, "principal_refractive_indices": [1.736, 1.97, 2.411], "birefringence": 0.676, "reflectance_below_the_gap": 0.12, "electronic_polarisability_Å3_per_formula_unit": 7.44, "electronic_permittivity_tensor": [[5.67, 0, 0.62], [0, 3.88, 0], [0.62, 0, 3.16]], "born_charges_e": [{"site": "Hg", "mean": 2.36, "tensor": [[2.61, -0.09, 0.2], [-0.51, 2.48, -0.04], [0.07, -0.05, 1.99]]}, {"site": "C", "mean": 1.51, "tensor": [[4.47, 0.02, 1.53], [-0.06, -0.35, -0.05], [1.44, -0.02, 0.42]]}, {"site": "N1", "mean": -2.07, "tensor": [[-3.66, 0.07, -1.0], [0.02, -1.24, 0.02], [-0.75, 0, -1.3]]}, {"site": "N2", "mean": -1.81, "tensor": [[-3.41, -0.04, -0.73], [0, -0.89, -0.07], [-0.76, -0.07, -1.11]]}]}, "ground_state": {"method": "r²SCAN+rVV10", "program": "dft", "energy_above_hull_meV_per_atom": 439, "magnetic_order": "none"}, "notes_on_the_results": {"notes": ["The field's k-mesh was a little too coarse. So the response is corrected by two thirds of the change that r²SCAN shows from that mesh to a converged one, since HSE06's electronic permittivity changed by about that share in our tests. Uncorrected, its mean is 4.18.", "The remaining notes are on the crystal's structure and ground state.", "Another structure of this formula, one from the Materials Project in space group Pbca, lies 29 meV per atom below the crystal."]}, "run_times": {"this_property": ["HSE06 single point (16 atoms, 20 k-points): 24 s on 16 vCPUs (AMD EPYC).", "HSE06 DFPT permittivity and Born charges with their ground state (16 atoms, 20 k-points): 6.0 min on 16 vCPUs (AMD EPYC).", "r²SCAN DFPT permittivity and Born charges with their ground state, 2 runs (16 atoms): 77 s (20 k-points) and 3.8 min (72 k-points, 360-point k-mesh for the field's response in a reduced basis) on 16 vCPUs.", "Together these used 3.0 vCPU-hours."]}}